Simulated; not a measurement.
{"formula": "CuAg2Au8", "space_group": "C2/m", "property": "orbital make-up of the electronic states", "method": {"name": "r²SCAN, with Löwdin's projections of the states", "program": "our DFT code", "known_error": "In our tests on 61 crystals, our DFT code and VASP agreed within 0.05 eV on a centre and 1 point on a share nine times in ten, but another choice of orbitals often changes a share by 10 to 60% of itself, and typically moves a centre by 0.1 eV, or by 0.3 for an early metal's d and 0.7 for a metal's p."}, "notes": ["Our DFT code projects the states on free atoms' orbitals, made orthogonal by Löwdin's method, and our own script averages over energy, so counts and shares are approximate.", "A shell's centre is the mean energy of the middle 80% of its filled states, over all its element's atoms, and its marks are the means around their 10% and 90% points. Its count includes its share of the bonds, so a formally empty shell has one too.", "Energies are from the Fermi level, and states are counted down to −12 eV. A shell may have gaps between its marks, so its centre is a mean and needn't be a level. Weight in a distant band can pull a mark far out, and the centre too.", "Densities of states are of both spins, and are converged to about 5%, except beside narrow peaks and in dips. Those at the Fermi level are averaged over about 0.1 eV, so beside a steep edge they take in its tail.", "These states are calculated without spin–orbit coupling, which would split Au 5d."], "caution": "Some of these results are doubtful; see the notes after them.", "values": {"filled_shells": {"Cu 3d": {"electrons_per_atom": 9.8, "centre_eV": -2.28, "lower_mark_eV": -4.0, "upper_mark_eV": -1.7}, "Ag 4d": {"electrons_per_atom": 9.9, "centre_eV": -4.62, "lower_mark_eV": -6.3, "upper_mark_eV": -2.9}, "Au 5d": {"electrons_per_atom": 9.8, "centre_eV": -4.37, "lower_mark_eV": -6.4, "upper_mark_eV": -2.4}}, "states_at_the_fermi_level_per_eV_per_atom": 0.28, "mean_states_per_eV_per_atom_in_ranges_from_the_fermi_level": {"−1.5 to 0 eV": 0.27, "−0.3 to 0 eV": 0.27, "0 to 0.3 eV": 0.27, "0 to 1.5 eV": 0.26}, "shares_at_the_fermi_level_percent": {"Au 5d": 21, "Cu 3d": 4, "Ag 4d": 3, "the rest": 71}, "states_at_the_fermi_level_per_eV_per_atom_of_its_element": {"Cu 3d": 0.12, "Ag 4d": 0.051, "Au 5d": 0.081}}, "structure": {"cell": {"a": 14.721, "b": 4.079, "c": 6.451, "beta": 105.26}, "sites": [["Cu", "2a", 0, 0, 0], ["Ag", "4i", 0.2746, 0, 0.3653], ["Au", "4i", 0.0896, 0, 0.4423], ["Au", "4i", 0.179, 0, 0.9092], ["Au", "4i", 0.3661, 0, 0.8242], ["Au", "4i", 0.4557, 0, 0.2677]], "relaxed_in": "r²SCAN", "starting_structure": "a calculated one from the Alexandria database"}, "ground_state": {"method": "r²SCAN", "program": "our DFT code", "energy_above_hull_meV_per_atom": 18, "magnetic_order": "none"}, "notes_on_the_results": {"notes": ["Within 1.5 eV of the Fermi level the density of states, per eV and atom and averaged over about 0.1 eV, is highest (0.32) at −1.45 eV. Within 1.5 eV of the Fermi level it is lowest (0.25) at +0.45 eV.", "The rest of the states lies in shells that aren't named, such as most elements' outer s, or in no orbital, as between the atoms. At the Fermi level it is so large that the named shells are a poor description. Most metals' empty p shells aren't projected on, so their neighbours' counts and shares take in part of that weight."]}, "run_times": {"this_property": ["Our DFT code, r²SCAN single point with density of states (11 atoms, 486 k-points, 3,179-point k-mesh for the density of states): 72 s on 16 vCPUs (AMD EPYC)."]}}